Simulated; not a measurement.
{"material": "amorphous In₂O₃", "defect": "La in place of In", "method": "These results are calculated by density functional theory, in the hybrid HSE06 unless a key names another functional. The film is modelled by 6 periodic cells, with no surface, which were chosen from 8 for a low energy and a wide gap. First the learned potential PET-MAD-S 1.6 quenched them from the melt at about 60 K/ps, with springs to keep hot anions from pairing. r²SCAN then aged each by keeping whichever of over 100 local disturbances lowered it, and r²SCAN+rVV10 relaxed it to zero stress. Plain r²SCAN then relaxed its atoms once more. Each site is a random In atom of a cell. The film only relaxes about the defect, and isn't melted or annealed with it, so an impurity that was there during growth may be bonded otherwise. Our plane-wave PAW DFT code relaxed each charge at fixed volume and spin, first in r²SCAN (500 eV) from distorted starts and from the neighbouring charges' structures, and then in HSE06 (450 eV) from the best of those, at the k-point (¼, ¼, ¼), with Γ too for the band edges. Spin–orbit coupling and zero-point motion are left out. Charged cells have Kumagai and Oba's correction, and vertical levels that of Gake et al., both in our own code, with the film's dielectric constants from perturbation theory in r²SCAN, at Γ in one to three of its cells.", "known_error": "In our tests, mostly on vacancies, H and main-group guests in oxides and nitrides, a site's thermodynamic level in HSE06 moved by 0.05 eV in VASP at the same structures (root mean square), by 0.2 in a cell four times as large, and by 0.2 with 60% more starts, which moved a mean of six sites by 0.1. Most hardly moved, and a few by 1 eV or more. Those starts moved HSE06's vertical levels by 0.4 eV, and formation energies in both HSE06 and r²SCAN by 0.2, apart from two sites in Si₃N₄. Where we compared them, HSE06's gaps of such cells lay from about 1.5 eV under measured ones (SiO₂ and AlN) to about 1 over (Nb₂O₅), so whether a level near an edge is in a real film's gap isn't settled.", "check_against_measurements": "In HSE06, eleven vertical levels in amorphous oxides were 0.9 eV from measured absorption, photoemission and detrapping energies (root mean square), which misses our bar of 0.6, though an absorption also has the attraction that these leave out. The error in a change was 1.2 eV, against 2.1 for predicting none. HSE06's thermodynamic levels in two silicate glasses failed against redox potentials in melts: under 80% of pairs were in order, and changes were worse than predicting none. A melt compensates each charge and these cells don't, and the errors follow the defect's charge, by about 1 eV for each unit.", "definitions": "A level is the Fermi level at which two relaxed charges are equal in energy, whatever barrier lies between them. A vertical level keeps the atoms of its first charge, and has no attraction between electron and hole. Each method's edges are its own highest filled and lowest empty levels of the same cell with nothing added. They can be tail states, and they and the film's own traps can lie on the miscoordinated atoms that a fast quench leaves. U is the level at which a charge gains an electron less that at which it loses one. It is given only at sites where every carrier is on or beside the defect, and the spin on the La changes in both steps with no bond between anions made or broken, so its mean needn't be the difference of the mean levels. A carrier counts as spread if under about half of it lies in a sphere of 15 atoms' volume. So small a cell can't hold a shallow, hydrogen-like state. A state with no unpaired electron is spin-restricted. Each method has its own state of each charge, which is the lowest that it found, except that one with a spread carrier has to be 0.7 eV lower to count, and one with a carrier trapped elsewhere 0.5 eV. Charges that weren't tried can be lower, as the film itself can trap further carriers. A bond is any contact within 0.45 Å of the covalent radii's sum that no third atom bridges at over 80°. Formation energies have the Fermi level at the method's own valence edge, and exchange atoms with double hcp La and tetragonal In. They leave out what the glass itself gained, where undoing the defect shows a gain. If the La held all the change, its formal valence would be the charge plus 3. An atom's spin or share is that in its Voronoi cell.", "charges_tried": ["+1", "0", "−1"], "site": "4 of 6", "place_angstrom": [0.46, 5.95, 7.73], "bonds_of_the_In_that_was_there_in_r2scan": "O at 2.05, O at 2.05, O at 2.08, O at 2.18, O at 2.37 Å", "the_host_cells_atoms_by_number_of_bonds_in_r2scan": {"In": {"5": 16, "6": 25, "7": 1}, "O": {"3": 15, "4": 48}}, "structure_before_relaxing_made_from_the_r2scan_host": {"lattice_angstrom": [[11.065, -0.025, -0.082], [-0.024, 11.405, -0.085], [-0.082, -0.088, 11.053]], "positions_angstrom": {"In1": [8.84, 1.53, 5.08], "In2": [5.05, 3.74, 8.71], "In3": [10.46, 8.5, 9.75], "In4": [7.04, 4.01, 0.15], "In5": [0.55, 2.25, 2.66], "In6": [8.77, 4.31, 2.78], "In7": [9.03, 1.55, -0.04], "In8": [5.13, 9.48, 7.34], "In9": [0.95, 8.67, 1.76], "In10": [2.78, 7.56, 5.02], "In11": [10.3, 5.1, -0.12], "In12": [3.5, 0.3, 2.47], "In13": [4.04, 6.33, 2.35], "In14": [6.45, 11.08, 4.79], "In15": [0.79, 10.84, 4.86], "In16": [10.57, 0.5, 8.07], "In17": [8.68, 9.42, 6.64], "In18": [0.68, 5.56, 2.95], "In19": [6.05, 3.69, 5.42], "In20": [9.14, 5.66, 5.47], "In21": [1.12, 0.3, 11.08], "In22": [3.44, 1.23, 5.98], "In23": [7.94, 6.73, 8.48], "In24": [7.13, 9.77, 10.16], "In25": [9.36, 10.49, 2.14], "In26": [3.61, 3.4, 1.03], "In27": [8.83, 3.24, 8.22], "In28": [1.51, 9.59, 7.67], "In29": [0.26, 3.2, 5.63], "In30": [6.09, 9.17, 1.9], "In31": [4.16, 6.69, 7.74], "In32": [2.34, 1.89, 8.66], "In33": [6.37, 7.32, 4.93], "In34": [6.74, 1.19, 2.37], "In35": [3.03, 4.42, 5.59], "In36": [4.85, 0.81, 10.42], "In37": [8.91, 7.4, 1.44], "In38": [6.61, 1.07, 7.85], "In39": [2.28, 6.29, -0.33], "In40": [5.52, 6.6, 10.56], "In41": [3.27, 9.35, 10.58], "O42": [2.46, 5.11, 1.43], "O43": [6.79, 9.26, 5.71], "O44": [5.92, 10.83, 8.83], "O45": [1.77, 0.32, 7.19], "O46": [2.2, 1.81, 1.49], "O47": [1.46, 8.16, 10.7], "O48": [3.85, 5.66, 9.51], "O49": [8.24, 0.14, 3.56], "O50": [5.25, 4.88, 1.05], "O51": [11.07, 9.81, 3.15], "O52": [3.38, 8.84, 8.47], "O53": [11.06, 6.64, 1.18], "O54": [1.44, 3.82, 3.94], "O55": [8.21, 5.45, 1.16], "O56": [10.47, 10.43, 6.42], "O57": [7.01, 3.02, 7.22], "O58": [8.24, 7.32, 6.39], "O59": [6.63, 5.13, 9.47], "O60": [3.58, 2.87, 10.08], "O61": [9.71, 6.15, 3.46], "O62": [7.8, 11.31, 0.62], "O63": [2.48, 11.9, 4.15], "O64": [3.86, 5.81, 4.33], "O65": [0.76, 5.15, 9.63], "O66": [1.99, 7.34, 3.07], "O67": [10.56, 0.79, 1.21], "O68": [7.02, 8.07, 0.27], "O69": [0.31, 10.41, 9.38], "O70": [11.19, 5.28, 5.73], "O71": [10.65, 3.9, 1.74], "O72": [10.04, 2.18, 6.87], "O73": [2.97, 0.06, 9.98], "O74": [0.15, 7.96, 7.95], "O75": [4.93, 11.21, 6.18], "O76": [8.68, 1.02, 8.98], "O77": [7.92, 2.69, 1.58], "O78": [5.33, 7.76, 3.17], "O79": [5.12, 10.16, 11.28], "O80": [4.01, 7.57, 0.57], "O81": [4.88, 1.68, 1.44], "O82": [0.49, 1.75, 9.63], "O83": [9.27, 5.19, 7.66], "O84": [5.41, 10.93, 2.96], "O85": [4.22, 2.85, 4.88], "O86": [8.98, 3.46, 10.27], "O87": [7.91, 0.17, 6.43], "O88": [4.85, 4.81, 6.9], "O89": [4.44, 1.85, 7.85], "O90": [9.27, 6.75, 10.09], "O91": [8.03, 8.84, 2.69], "O92": [10.06, 9.13, 0.68], "O93": [2.37, 6.24, 6.73], "O94": [9.25, 3.55, 4.64], "O95": [10.9, 1.33, 4.36], "O96": [4.63, 7.86, 6.05], "O97": [5.95, 7.7, 8.6], "O98": [6.3, 2.27, 9.95], "O99": [6.77, 1.96, 4.41], "O100": [7.1, 5.35, 4.65], "O101": [8.53, 9.07, 8.74], "O102": [2.01, 3.03, 6.82], "O103": [2.29, 10.34, 1.26], "O104": [1.96, 9.29, 5.66], "La105": [0.46, 5.95, 7.73]}}, "gap_in_hse06_ev": 2.11, "gap_in_r2scan_ev": 1.12, "levels": [{"charges": "+1/0", "above_valence_edge_in_hse06_ev": 0.66, "below_conduction_edge_in_hse06_ev": 1.46, "above_valence_edge_in_r2scan_ev": 0.08, "notes_on_hse06": ["Here the spin changes on the atoms beside the La, and hardly on the La itself."]}, {"charges": "0/−1", "above_valence_edge_in_hse06_ev": null, "below_conduction_edge_in_hse06_ev": null, "notes_on_hse06": ["Here there is no value, as a carrier is spread over the cell at charge −1."]}], "vertical_levels": [{"from_charge": "+1", "to_charge": "0", "above_valence_edge_in_hse06_ev": 2.14, "below_conduction_edge_in_hse06_ev": -0.03, "notes_on_hse06": ["Here it lies within the conduction band."]}], "gained_by_the_glass_itself_in_r2scan_ev": 0.3, "states_in_hse06": [{"charge": "+1", "unpaired_electrons": 1, "carriers": "on or beside the defect", "lowest_of_the_charges_tried_at_fermi_levels": "below 0.66 eV", "formation_energy_in_r2scan_ev": -5.36, "correction_included_in_hse06_ev": 0.21, "bonds_of_the_added_La": "O at 2.18, O at 2.36, O at 2.37, O at 2.56, O at 2.72, O at 2.74, O at 2.83, O at 3.14 Å", "atoms_with_most_spin": [{"atom": "O70", "spin": 0.76, "from_the_added_atom_angstrom": 2.7, "bonds": "In at 2.13, In at 2.23, La at 2.72 Å"}, {"atom": "O94", "spin": 0.21, "from_the_added_atom_angstrom": 4.1, "bonds": "In at 2.18, In at 2.18, In at 2.19, In at 2.33 Å"}], "other_minima": [{"uncorrected_energy_over_this_in_hse06_ev": 0.06, "unpaired_electrons": 1, "carriers": "some trapped elsewhere in the film"}, {"uncorrected_energy_over_this_in_hse06_ev": 0.07, "unpaired_electrons": 1}], "unpaired_electrons_tried_in_either_method": [1], "starts": {"HSE06": 3, "r²SCAN": 22}, "largest_force_ev_per_angstrom": 0.029, "relaxed_positions_of_atoms_that_moved_over_0.15_angstrom": {"In1": [8.74, 1.72, 5.21], "In3": [10.62, 8.47, 9.76], "In6": [8.57, 4.24, 2.8], "In7": [8.83, 1.55, -0.04], "In8": [5.4, 9.31, 7.5], "In9": [0.75, 8.66, 1.91], "In10": [3.04, 7.83, 4.79], "In11": [10.16, 5.24, 0.02], "In12": [3.49, 0.24, 2.3], "In13": [4.2, 6.27, 2.3], "In14": [6.86, 10.49, 4.63], "In16": [10.41, 0.26, 8.2], "In17": [8.99, 9.31, 6.65], "In18": [0.87, 5.48, 2.99], "In19": [6.07, 3.87, 5.59], "In20": [9.03, 5.76, 5.46], "In22": [3.8, 0.89, 5.86], "In23": [7.98, 6.4, 8.24], "In24": [7.52, 9.57, 10.12], "In25": [9.25, 10.66, 2.09], "In27": [8.92, 3.03, 8.22], "In28": [1.73, 9.7, 7.62], "In29": [0.38, 3.01, 5.6], "In30": [5.88, 9.35, 1.9], "In31": [3.84, 6.62, 7.54], "In32": [2.34, 1.88, 8.51], "In33": [6.25, 7.07, 4.78], "In34": [6.51, 1.55, 2.67], "In35": [3.16, 4.3, 5.37], "In36": [4.98, 0.68, 10.45], "In37": [8.62, 7.49, 1.82], "In38": [6.62, 0.84, 7.7], "In40": [5.55, 6.74, 10.4], "In41": [3.05, 9.38, 10.63], "O43": [7.12, 8.78, 5.8], "O44": [6.08, 10.75, 9.01], "O45": [2.08, 0.39, 7.02], "O47": [1.36, 8.04, 11.02], "O48": [3.82, 5.88, 9.39], "O49": [8.15, 0.5, 3.58], "O50": [5.22, 4.92, 0.89], "O51": [10.86, 9.86, 3.23], "O52": [3.56, 8.87, 8.55], "O53": [10.68, 6.74, 1.81], "O54": [1.62, 3.71, 3.96], "O56": [10.78, 10.36, 6.51], "O57": [7.31, 2.63, 6.83], "O58": [9.39, 7.31, 6.82], "O60": [3.31, 3.12, 9.92], "O61": [8.05, 6.29, 3.64], "O63": [2.61, 11.83, 4.07], "O64": [4.66, 5.49, 4.21], "O65": [0.71, 5.17, 9.99], "O66": [2.13, 7.27, 3.04], "O68": [6.94, 8.15, 0.46], "O69": [0.58, 10.35, 9.43], "O70": [11.1, 5.59, 4.97], "O71": [10.58, 4.0, 1.92], "O72": [10.13, 1.99, 6.83], "O74": [0.9, 7.89, 8.27], "O75": [5.37, 10.98, 6.18], "O77": [7.8, 2.68, 1.46], "O78": [5.02, 8.01, 3.3], "O79": [4.65, 10.35, 11.65], "O82": [0.45, 1.67, 9.45], "O83": [9.36, 4.86, 7.49], "O84": [5.46, 11.14, 3.16], "O85": [4.46, 2.66, 4.97], "O87": [8.09, -0.07, 6.3], "O88": [4.62, 4.69, 6.98], "O89": [4.56, 1.75, 7.8], "O90": [9.4, 6.73, 9.77], "O91": [7.76, 9.21, 2.89], "O92": [9.8, 9.06, 0.72], "O93": [2.38, 6.23, 6.1], "O94": [9.61, 3.82, 4.67], "O97": [6.47, 7.9, 8.76], "O99": [7.2, 3.05, 4.02], "O100": [7.05, 5.7, 6.17], "O101": [9.04, 9.6, 8.75], "O102": [1.84, 3.48, 6.96], "O103": [2.02, 10.39, 1.26], "O104": [2.11, 9.4, 5.58]}}, {"charge": "0", "unpaired_electrons": 0, "lowest_of_the_charges_tried_at_fermi_levels": "above 0.66 eV", "formation_energy_in_r2scan_ev": -5.28, "bonds_of_the_added_La": "O at 2.18, O at 2.40, O at 2.43, O at 2.44, O at 2.58, O at 2.68, O at 2.90 Å", "unpaired_electrons_tried_in_either_method": [0], "starts": {"HSE06": 2, "r²SCAN": 10}, "largest_force_ev_per_angstrom": 0.017, "relaxed_positions_of_atoms_that_moved_over_0.15_angstrom": {"In1": [8.91, 1.55, 5.28], "In2": [4.91, 3.65, 8.79], "In3": [10.59, 8.46, 9.81], "In6": [8.48, 4.22, 2.81], "In7": [8.81, 1.52, -0.03], "In8": [5.4, 9.3, 7.51], "In9": [0.74, 8.66, 1.95], "In10": [3.02, 7.68, 4.87], "In11": [10.15, 5.22, 0.05], "In12": [3.49, 0.23, 2.31], "In14": [6.86, 10.49, 4.64], "In16": [10.42, 0.24, 8.23], "In17": [9.01, 9.26, 6.66], "In18": [0.8, 5.51, 3.12], "In19": [6.12, 3.82, 5.63], "In22": [3.8, 0.87, 5.9], "In23": [7.97, 6.37, 8.24], "In24": [7.5, 9.54, 10.12], "In25": [9.24, 10.68, 2.12], "In27": [8.94, 3.0, 8.23], "In28": [1.74, 9.67, 7.64], "In30": [5.93, 9.4, 1.89], "In31": [3.96, 6.58, 7.59], "In32": [2.28, 1.89, 8.49], "In33": [6.28, 7.08, 4.77], "In34": [6.42, 1.66, 2.73], "In35": [3.15, 4.27, 5.42], "In37": [8.62, 7.49, 1.84], "In38": [6.63, 0.82, 7.73], "In41": [3.05, 9.37, 10.65], "O43": [7.12, 8.78, 5.8], "O44": [6.06, 10.73, 9.03], "O45": [2.1, 0.33, 7.06], "O47": [1.35, 8.04, 11.04], "O48": [3.83, 5.81, 9.43], "O49": [8.09, 0.58, 3.62], "O50": [5.21, 4.95, 0.88], "O51": [10.86, 9.89, 3.26], "O52": [3.56, 8.84, 8.57], "O53": [10.67, 6.74, 1.84], "O54": [1.64, 3.7, 3.95], "O56": [10.78, 10.35, 6.52], "O57": [7.35, 2.54, 6.79], "O58": [9.37, 7.26, 6.82], "O60": [3.31, 3.03, 9.95], "O61": [8.08, 6.34, 3.65], "O62": [7.76, 11.16, 0.53], "O63": [2.65, 11.77, 4.1], "O64": [4.37, 5.69, 4.28], "O65": [0.69, 5.16, 9.99], "O68": [6.94, 8.14, 0.48], "O69": [0.54, 10.35, 9.47], "O70": [11.1, 5.46, 5.08], "O71": [10.54, 4.01, 1.99], "O72": [10.23, 2.0, 6.9], "O74": [0.85, 7.92, 8.3], "O75": [5.39, 10.98, 6.2], "O77": [7.78, 2.62, 1.45], "O78": [5.14, 8.0, 3.23], "O79": [4.64, 10.36, 11.66], "O82": [0.44, 1.66, 9.5], "O83": [9.33, 4.82, 7.5], "O84": [5.46, 11.18, 3.17], "O85": [4.45, 2.64, 5.03], "O87": [8.13, -0.13, 6.34], "O88": [4.67, 4.65, 7.0], "O89": [4.56, 1.71, 7.84], "O90": [9.36, 6.73, 9.81], "O91": [7.79, 9.27, 2.92], "O92": [9.81, 9.06, 0.76], "O93": [2.41, 6.19, 6.28], "O97": [6.43, 7.85, 8.77], "O99": [6.73, 3.45, 3.7], "O100": [7.05, 5.68, 6.14], "O101": [9.02, 9.57, 8.76], "O102": [1.82, 3.43, 6.95], "O103": [2.01, 10.38, 1.29], "O104": [2.11, 9.32, 5.6]}}, {"charge": "−1", "unpaired_electrons": 1, "carriers": "some spread over the cell", "bonds_of_the_added_La": "O at 2.18, O at 2.40, O at 2.43, O at 2.44, O at 2.58, O at 2.68, O at 2.88 Å", "atoms_with_most_spin": [{"atom": "In26", "spin": 0.02, "from_the_added_atom_angstrom": 5.8, "bonds": "O at 2.05, O at 2.09, O at 2.11, O at 2.17, O at 2.31 Å"}], "unpaired_electrons_tried_in_either_method": [1], "starts": {"HSE06": 3, "r²SCAN": 10}, "largest_force_ev_per_angstrom": 0.03, "relaxed_positions_of_atoms_that_moved_over_0.15_angstrom": {"In1": [8.9, 1.56, 5.28], "In2": [4.91, 3.67, 8.79], "In3": [10.6, 8.47, 9.8], "In6": [8.48, 4.23, 2.8], "In7": [8.81, 1.52, -0.03], "In8": [5.41, 9.3, 7.5], "In9": [0.74, 8.66, 1.94], "In10": [3.04, 7.7, 4.85], "In11": [10.15, 5.23, 0.05], "In12": [3.49, 0.23, 2.31], "In14": [6.86, 10.5, 4.64], "In16": [10.42, 0.24, 8.23], "In17": [9.01, 9.27, 6.66], "In18": [0.81, 5.51, 3.12], "In19": [6.12, 3.83, 5.62], "In22": [3.8, 0.88, 5.89], "In23": [7.97, 6.38, 8.23], "In24": [7.49, 9.55, 10.12], "In25": [9.24, 10.69, 2.11], "In27": [8.94, 3.01, 8.23], "In28": [1.75, 9.68, 7.64], "In30": [5.92, 9.4, 1.9], "In31": [3.95, 6.6, 7.59], "In32": [2.28, 1.9, 8.49], "In33": [6.28, 7.09, 4.77], "In34": [6.42, 1.66, 2.73], "In35": [3.15, 4.28, 5.42], "In37": [8.62, 7.49, 1.84], "In38": [6.62, 0.84, 7.73], "In41": [3.05, 9.37, 10.65], "O43": [7.13, 8.79, 5.81], "O44": [6.06, 10.73, 9.02], "O45": [2.1, 0.34, 7.06], "O47": [1.35, 8.04, 11.03], "O48": [3.83, 5.81, 9.43], "O49": [8.09, 0.59, 3.61], "O50": [5.22, 4.96, 0.88], "O51": [10.86, 9.89, 3.26], "O52": [3.56, 8.84, 8.56], "O53": [10.67, 6.74, 1.83], "O54": [1.64, 3.7, 3.95], "O56": [10.78, 10.36, 6.52], "O57": [7.35, 2.55, 6.78], "O58": [9.37, 7.27, 6.81], "O60": [3.3, 3.05, 9.94], "O61": [8.08, 6.35, 3.65], "O62": [7.77, 11.16, 0.53], "O63": [2.65, 11.78, 4.09], "O64": [4.39, 5.68, 4.27], "O65": [0.69, 5.16, 9.98], "O68": [6.95, 8.14, 0.48], "O69": [0.55, 10.35, 9.46], "O70": [11.1, 5.47, 5.07], "O71": [10.54, 4.02, 1.98], "O72": [10.23, 2.0, 6.89], "O74": [0.84, 7.93, 8.29], "O75": [5.38, 10.99, 6.19], "O77": [7.79, 2.63, 1.44], "O78": [5.11, 8.02, 3.25], "O79": [4.64, 10.36, 11.66], "O82": [0.44, 1.66, 9.5], "O83": [9.34, 4.83, 7.49], "O84": [5.46, 11.18, 3.17], "O85": [4.44, 2.65, 5.02], "O87": [8.12, -0.13, 6.34], "O88": [4.67, 4.66, 7.0], "O89": [4.55, 1.73, 7.83], "O90": [9.37, 6.73, 9.8], "O91": [7.79, 9.27, 2.92], "O92": [9.82, 9.06, 0.75], "O93": [2.41, 6.21, 6.26], "O97": [6.44, 7.86, 8.77], "O99": [6.74, 3.46, 3.7], "O100": [7.06, 5.68, 6.14], "O101": [9.03, 9.58, 8.75], "O102": [1.81, 3.45, 6.95], "O103": [2.01, 10.38, 1.28], "O104": [2.11, 9.33, 5.6]}}]}